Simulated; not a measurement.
{"property": "capture of carriers at a defect's level", "host": "Hf₀.₅Zr₀.₅O₂ in hafnia's polar orthorhombic form, with Hf and Zr in alternate (001) planes", "formula": "HfZrO4", "space_group": "Pc", "defect": "Mg on a site of Hf next to Ta on a site of Hf", "symbol": "Mg_Hf–Ta_Hf", "level": "(0/-1)", "series": ["Capture at the levels of Mg_Hf–Ta_Hf in Hf₀.₅Zr₀.₅O₂ in hafnia's polar orthorhombic form, with Hf and Zr in alternate (001) planes", "Capture at the (0/-1) level of Mg_Hf in Hf₀.₅Zr₀.₅O₂ in hafnia's polar orthorhombic form, with Hf and Zr in alternate (001) planes, alone and with a neighbouring defect", "Capture at the (0/-1) level of Ta_Hf in Hf₀.₅Zr₀.₅O₂ in hafnia's polar orthorhombic form, with Hf and Zr in alternate (001) planes, alone and with a neighbouring defect"], "method": "Every value is calculated by DFT, and not measured, in our plane-wave PAW DFT code. Each is under its method's name: the screened hybrid HSE06; DD-r²SCAN, which is r²SCAN with a share of 1/ε∞ = 0.205 of unscreened exact exchange; the middle-range hybrid HISS; or plain r²SCAN, whose gap is too narrow. The cell has 144 sites, on r²SCAN's lattice, with one mean-value k-point and smooth cutoffs centred on 510 eV (HSE06 and HISS) and 540 eV (DD-r²SCAN and r²SCAN). Each charge's start came from a search of many sites, shapes and spins in r²SCAN and HSE06, on an earlier build, or from further HSE06 relaxations that bettered it. HSE06 relaxed those starts. To find two states that a downhill path joins, one charge's structure is then given the other charge and relaxed. Each method relaxed both states at those spins, and followed each along the line through the minima, with closed shells kept unpolarised. Lower electronic states were searched for at both minima's structures, and not at the other points. The points take a looser SCF tolerance than the default, which moved a test's energy by under 0.2 meV. Where the carrier leaves its orbital on the defect, the difference of the two curves is extended as a straight line. Levels have Kumagai and Oba's correction (Phys. Rev. B 89, 195205), and count from that method's own band edges. The ions beyond the cell are added, as a second vibration that a point charge displaces, to the relaxation energies, Huang–Rhys factors, light, barriers and cross-sections. Cross-sections follow Alkauskas, Yan and Van de Walle (Phys. Rev. B 90, 075202), on each method's anharmonic curves. All take HSE06's electron–phonon coupling with the bands within 26 meV of the edge, uncorrected for the cell's charge, and a point charge's Sommerfeld factor at HSE06's harmonic mean mass. That analysis is by our own code. There is no spin–orbit coupling, dispersion term, vibrational entropy or narrowing of the gap by vibrations.", "lab_check": {"result": "This kind missed most of the marks that were set before it was compared with measurements. Only its levels passed. The figures are HSE06's, mostly for Si, Ge and GaN, and no gate oxide or silicon nitride was checked.", "levels": "Passed in HSE06 and DD-r²SCAN, and missed in the other two. 55 of 57 were found, and missed by 0.13 eV on average (10% of the gap), and by up to 0.67. DD-r²SCAN's missed by 0.13, HISS's by 0.18 and r²SCAN's by 0.28. Differences within a host missed by 0.14 eV, which is 90% of their mean size, though those over 0.2 eV had the right sign in 93% of pairs. The only three in oxides (Ga₂O₃ and ZnO) were all about 0.4 eV too shallow (34 to 71% of their depth). HSE06's gaps of GaN and AlN are 8% too narrow, and the other hybrids' 5 to 16% too wide. Oxides' gaps may be further off.", "relaxation_energies": "Missed. 20 were too large by 0.17 eV on average (53% of the measured mean), as an offset and not a factor, and the other hybrids' were larger still. In GaN about 0.07 eV of that comes from how the measured ones are defined. Changes within a host were good to 28%, and those over 0.1 eV had the right sign in 96% of pairs. Ten phonon energies were 37% too low, largely as they leave out the ions beyond the cell.", "light": "Missed. All 16 energies were too low, by 0.45 eV on average (17%; DD-r²SCAN's missed by 12% and HISS's by 11%) and by up to 1.3 in ZnO, though changes over 0.2 eV within a host all had the right sign. Ten widths in GaN were within 11% on average, but their order was unreliable.", "cross_sections": "Missed badly. 30 of 44 got a value. The 16 that release under three times their relaxation energy were off by a median factor of 10, and by up to 10⁵. The other 14 were off by a median factor of about 6,000, and by up to 10¹⁰ or more, nearly all too low, as were all 7 at attractive centres.", "barriers": "Missed. The cross-sections' own had a value for only 11, which missed by 0.02 eV on average, or as much as their size. Of the 16 classical barriers on the curves, 8 were under 0.1 eV, and the rest were 0.12 to 2.3 eV. So a high barrier or a small cross-section here doesn't show that the real capture is slow."}, "known_error": "A random sample, of 69 levels of 25 defects, was repeated in HSE06 in a cell about twice as large, at one k-point. In gaps over 2 eV the levels moved by 0.3% of the gap on average, the relaxation energies by 1.5% of their mean and the barriers by 5% of theirs. In narrower gaps those were 1.3%, 7% and 27%, the last mostly in a few cases. Cross-sections typically moved under twofold, but at worst by over 10⁵ (in Ge). By the later, fuller set of those repeats, about one in nine distances between the minima, and one in seven Huang–Rhys factors, moved by 10% or more. Searching 26 crossings in all coordinates changed their barriers by about 20% of their mean, and lowered 5 by over 0.1 eV. In a small cell, VASP's HSE06 repeated 172 sums of the two relaxation energies to 0.3% of their mean in the wider gaps, and to 0.5% in the narrower. In one more it ended in another electronic state, and was 55% higher. A barrier that rests on an extended curve is rough. Searching 61 defects again, with three times the random moves, found a lower state at 7 of their 183 stable charges (4%).", "definitions": "Q is the mass-weighted distance along the straight line from the higher charge's minimum (x = 0) to the lower's (x = 1). A charge's relaxation energy is its energy at the other's structure above its own minimum. Its phonon energy is from the cell's curvature along Q about that minimum, and its Huang–Rhys factor counts the phonons in its relaxation. A barrier on the curves is the least classical energy at which the two states meet, with the carrier at its band's edge. Tunnelling or a crossing off the line can make a real activation energy far lower, and a repulsive centre's field adds to it. Marcus's is (released − λ)²/4λ, for the mean relaxation energy λ, where the two are within twofold. A capture is inverted if it releases more than the final charge's relaxation energy. Light's energies are vertical ones, between the level and that band's edge. They're given where they lie in the gap and both charges keep the carrier on the defect, and don't show that it glows. A width is at half height, for a Gaussian. It takes one vibration along the line for all those in the cell, and so is narrower than they would give wherever soft and stiff ones both take part. A cross-section is for direct capture by many phonons alone, into one final structure, and is the coefficient over √(3kT/m), with the density-of-states mass. It leaves out capture through excited or hydrogen-like states, other vibrations, Auger capture and light, so a real one can be far larger. The carrier is taken to be in its band, though many oxides trap holes by themselves. A host's atom between the sites, with an empty site beside it, has sometimes just swung aside by about 1 Å, with its bonds whole. A small v is a vacancy.", "notes_with_values_in_HSE06_unless_they_name_another_method": ["In this host HSE06 traps a hole with no defect, about 0.35 eV from its band's edge. So a defect binds one only by as much as its level is deeper than that.", "Some of these results are doubtful; see the notes after them."], "band_gap_eV": {"HSE06": 5.62, "DD-r²SCAN": 6.33, "HISS": 6.49, "r²SCAN": 4.47}, "level_above_valence_band_eV": {"HSE06": 0.95, "DD-r²SCAN": 1.39, "HISS": 1.54, "r²SCAN": 0.25}, "distance_between_the_minima_u½Å": {"HSE06": 2.86, "DD-r²SCAN": 2.91, "HISS": 2.96, "r²SCAN": 2.54}, "longest_move_of_an_atom_Å": {"HSE06": 0.17, "DD-r²SCAN": 0.17, "HISS": 0.18, "r²SCAN": 0.14}, "part_of_each_relaxation_energy_from_ions_beyond_the_cell_eV": 0.29, "states": [{"charge": 0, "net_spin_μB": 1, "structure_in_HSE06": "One Mg lies on a 7-fold site of Hf, with 7 O at 2.08 to 2.50 Å. One Ta lies on a 7-fold site of Hf, with 7 O at 1.87 to 2.26 Å. Those two atoms are 3.75 Å apart.", "relaxation_is_a_rough_one_from_an_extended_curve_in": "HSE06, DD-r²SCAN and r²SCAN", "relaxation_energy_eV": {"HSE06": 1.26, "DD-r²SCAN": 1.38, "HISS": 1.53, "r²SCAN": 0.86}, "phonon_energy_meV": {"HSE06": 32, "DD-r²SCAN": 33, "HISS": 34, "r²SCAN": 29}, "Huang_Rhys_factor": {"HSE06": 34.0, "DD-r²SCAN": 37.0, "HISS": 40.0, "r²SCAN": 23.0}}, {"charge": -1, "net_spin_μB": 0, "structure_in_HSE06": "One Mg lies on a 7-fold site of Hf, with 7 O at 2.06 to 2.51 Å. One Ta lies on a 7-fold site of Hf, with 7 O at 1.86 to 2.24 Å. Those two atoms are 3.73 Å apart.", "relaxation_energy_eV": {"HSE06": 1.43, "DD-r²SCAN": 1.49, "HISS": 1.57, "r²SCAN": 1.2}, "phonon_energy_meV": {"HSE06": 37, "DD-r²SCAN": 37, "HISS": 38, "r²SCAN": 37}, "Huang_Rhys_factor": {"HSE06": 34.0, "DD-r²SCAN": 36.0, "HISS": 37.0, "r²SCAN": 28.0}}], "electron_capture": {"reaction": "Mg_Hf–Ta_Hf(0) + e⁻ → Mg_Hf–Ta_Hf(-1)", "centre": "neutral", "energy_released_eV": {"HSE06": 4.67, "DD-r²SCAN": 4.94, "HISS": 4.96, "r²SCAN": 4.21}, "Marcus's_barrier_eV": {"HSE06": 2.06, "DD-r²SCAN": 2.14, "HISS": 1.87, "r²SCAN": 2.44}, "emitted_light_eV": {"HSE06": 3.24, "DD-r²SCAN": 3.46, "HISS": 3.38, "r²SCAN": 3.01}, "its_width_at_0_K_eV": {"HSE06": 0.58, "DD-r²SCAN": 0.58, "HISS": 0.6, "r²SCAN": 0.56}, "absorbed_light_that_frees_the_carrier_eV": {"HISS": 6.49}, "doubts_on_the_cross_section": "In HSE06 the capture releases over three times its relaxation energy, where one vibration gives far too little, and other routes usually take over.", "direct_multiphonon_cross_section_at_300_K_cm²": {"HSE06": "under 1e-24", "DD-r²SCAN": "under 1e-24", "HISS": "under 1e-24", "r²SCAN": "under 1e-24"}, "in_HSE06": {"coupling_eV_per_u½Å": 0.015, "coupling_taken_at": "Mg_Hf–Ta_Hf(0)", "Sommerfeld_factor_at_300_K": 1.0}}, "hole_capture": {"reaction": "Mg_Hf–Ta_Hf(-1) + h⁺ → Mg_Hf–Ta_Hf(0)", "centre": "attractive", "energy_released_eV": {"HSE06": 0.95, "DD-r²SCAN": 1.39, "HISS": 1.54, "r²SCAN": 0.25}, "barrier_rests_on_an_extended_curve_in": "HSE06, DD-r²SCAN and r²SCAN", "barrier_on_the_curves_eV": {"HSE06": 0.02, "DD-r²SCAN": 0.0, "HISS": 0.0}, "Marcus's_barrier_eV": {"HSE06": 0.03, "DD-r²SCAN": 0.0, "HISS": 0.0, "r²SCAN": 0.15}, "absorbed_light_that_frees_the_carrier_eV": {"HSE06": 2.38, "DD-r²SCAN": 2.87, "HISS": 3.11, "r²SCAN": 1.46}, "doubts_on_the_cross_section": "A value over 1.7e-14 cm² passes what s-wave scattering allows at 300 K, so it only shows that the capture is very fast.", "direct_multiphonon_cross_section_at_300_K_cm²": {"HSE06": 1.3e-13, "DD-r²SCAN": 2.8e-13, "HISS": 2.8e-13, "r²SCAN": 2.8e-15}, "its_range_among_the_hybrids_in_decades": 0.3, "in_HSE06": {"coupling_eV_per_u½Å": 0.035, "coupling_taken_at": "Mg_Hf–Ta_Hf(0)", "Sommerfeld_factor_at_300_K": 9.0, "coefficient_at_300_K_cm³_per_s": 9.4e-07, "cross_section_cm²": {"150 K": 2.5e-13, "450 K": 8.4e-14}, "its_activation_energy_near_300_K_eV": -0.03}}, "agreement_between_methods": {"the_level_lies": {"in the gap's lower half": "HSE06, DD-r²SCAN, HISS and r²SCAN"}, "the_lower_barrier_on_the_curves_is": {"the hole's": "HSE06, DD-r²SCAN, HISS and r²SCAN"}, "the_electron's_capture_is": {"inverted": "HSE06, DD-r²SCAN, HISS and r²SCAN"}, "the_hole's_capture_is": {"not inverted": "HSE06 and r²SCAN", "inverted": "DD-r²SCAN and HISS"}, "range_of_λ_among_the_hybrids_as_percent_of_its_mean": 14}, "atoms_in_HSE06": {"orbital_that_takes_the_carrier": "By Löwdin's projections at x = 0.5 and one k-point, which can make like atoms differ, it has 70% on O7 (mostly p) and 7% on O13 (mostly p), and 4% on the half of the atoms that is furthest from the defect.", "bonds_and_near_distances_that_change_most_Å_from_0_to_-1": ["Zr1–O7 2.279 → 2.044", "O7–Hf1 2.275 → 2.083", "Zr1–O14 2.215 → 2.381", "O9–Mg1 2.126 → 2.254", "Hf1–O15 2.068 → 2.160", "Zr1–O16 2.101 → 2.183"], "columns": "atom | place at x = 0, in Å from the defect's middle | move to x = 1, in Å | moments at x = 0 and 1, in μB | Bader charges likewise", "nearest_atoms": ["Mg1 | -1.28 1.37 0.08 | -0.08 -0.13 -0.04 | 0.01 0.00 | 1.77 1.77", "Ta1 | 1.28 -1.37 -0.08 | 0.00 -0.02 -0.01 | 0.00 0.00 | 3.09 3.08", "O1 | 0.44 0.14 -0.80 | 0.02 -0.02 -0.02 | 0.02 0.00 | -1.29 -1.30", "O2 | 1.78 -0.42 1.63 | -0.01 -0.01 -0.01 | 0.00 0.00 | -1.34 -1.34", "O3 | 2.22 -2.68 -1.31 | 0.03 -0.02 0.00 | 0.00 0.00 | -1.35 -1.35", "O4 | -0.02 -2.37 1.13 | 0.00 -0.01 0.01 | 0.00 0.00 | -1.36 -1.36", "O5 | 3.01 -0.43 -0.74 | 0.01 -0.01 0.00 | 0.00 0.00 | -1.35 -1.36", "O6 | -2.76 2.31 1.20 | -0.02 -0.02 -0.01 | 0.00 0.00 | -1.41 -1.41", "O7 | -2.24 -0.28 -0.80 | -0.04 -0.11 -0.03 | 0.81 0.00 | -0.86 -1.41", "O8 | -0.81 0.29 1.83 | 0.00 -0.01 0.01 | 0.01 0.00 | -1.38 -1.38", "O9 | -0.08 2.69 1.24 | -0.01 -0.01 -0.01 | 0.00 0.00 | -1.40 -1.39", "O10 | -0.25 2.64 -1.35 | -0.01 -0.02 -0.01 | 0.00 0.00 | -1.42 -1.42", "O11 | 2.55 -2.75 1.16 | 0.00 0.00 0.00 | 0.00 0.00 | -1.38 -1.38", "O12 | -0.34 -2.35 -1.32 | 0.05 -0.04 0.00 | 0.02 0.00 | -1.37 -1.38", "O13 | -4.81 0.27 -0.80 | -0.09 0.02 0.01 | 0.06 0.00 | -1.35 -1.38", "Hf1 | -4.04 -1.44 -0.02 | 0.09 0.07 -0.04 | 0.00 0.00 | 2.77 2.77", "Zr1 | -1.66 -1.41 -2.69 | -0.04 0.08 0.14 | 0.00 0.00 | 2.73 2.73", "O14 | -0.09 -2.40 -3.89 | 0.02 -0.02 0.00 | 0.00 0.00 | -1.39 -1.39", "O15 | -5.36 -2.43 1.22 | 0.01 0.02 -0.02 | 0.00 0.00 | -1.38 -1.39", "O16 | -2.72 -2.76 -3.91 | 0.00 0.03 0.03 | 0.00 0.00 | -1.38 -1.40", "O17 | -7.50 -0.38 -0.80 | -0.03 0.00 -0.01 | 0.00 0.00 | -1.38 -1.38"]}, "curves_in_HSE06": {"columns": "x | Q in u½Å | the cell's energy in eV above its own minimum, of Mg_Hf–Ta_Hf(0) | of Mg_Hf–Ta_Hf(-1). Brackets mark a point that the curve leaves out, as one charge's electrons are changing their state there or before it, and a dash one that wasn't obtained.", "points": ["-1.61 | -4.61 | 2.605 | 6.714", "-1.19 | -3.39 | 1.401 | 4.831", "-0.77 | -2.21 | 0.598 | 3.298", "-0.37 | -1.07 | 0.139 | 2.059", "0.00 | 0.00 | 0.000 | 1.144", "0.25 | 0.71 | 0.063 | 0.666", "0.50 | 1.43 | 0.251 | 0.307", "0.75 | 2.14 | 0.550 | 0.080", "1.00 | 2.86 | (0.881) | 0.000", "1.33 | 3.81 | (1.058) | 0.159", "1.64 | 4.69 | – | 0.623", "1.94 | 5.55 | – | 1.426", "2.24 | 6.40 | – | 2.630"]}, "host_crystal": {"primitive_cell_Å": ["0.0000 5.0511 0.0000", "-0.0077 0.0000 5.0781", "5.2654 0.0000 -0.0080"], "supercell_matrix": [[-2, 1, -1], [1, -2, -1], [-1, -2, 1]], "nearest_image_Å": 12.5, "means_over_directions_in_r²SCAN": {"optical_permittivity": 4.88, "static_permittivity": 23.6, "mean_longitudinal_optical_phonon_meV": 83}, "masses_of_one_band_and_valley_in_HSE06": {"electron": {"density_of_states": 1.8, "harmonic_mean": 1.8}, "hole": {"density_of_states": 2.5, "harmonic_mean": 1.7}}}, "notes_on_the_results": {"notes_with_values_in_HSE06_unless_they_name_another_method": ["Mg_Hf–Ta_Hf(0) is never the lowest charge (a negative U), by at least 0.33 eV: +1 and -1 are equal at 1.28 eV from the valence band's edge."]}, "run_times": ["HSE06 relaxation and search for lower electronic states in our DFT code, 3 runs (144 atoms): 30 to 59 s each on one H100.", "HSE06 in our DFT code: both charges' relaxations, the points of both curves, and the searches for lower electronic states (144 atoms): 244 s on one H100.", "HSE06 relaxation of the perfect supercell, and band edges in the primitive cell, in our DFT code (144 atoms): 24 s on one H200.", "HSE06 electron–phonon couplings with the band edges in our DFT code (144 atoms): 148 s on one H100.", "DD-r²SCAN in our DFT code: both charges' relaxations, the points of both curves, and the searches for lower electronic states (144 atoms): 294 s on one H100.", "DD-r²SCAN relaxation of the perfect supercell, and band edges in the primitive cell, in our DFT code (144 atoms): 24 s on one H200.", "HISS in our DFT code: both charges' relaxations, the points of both curves, and the searches for lower electronic states (144 atoms): 510 s on one H100.", "HISS relaxation of the perfect supercell, and band edges in the primitive cell, in our DFT code (144 atoms): 34 s on one H200.", "r²SCAN in our DFT code: both charges' relaxations, the points of both curves, and the searches for lower electronic states (144 atoms): 896 s on 32 vCPUs (Intel Xeon 6975P-C).", "r²SCAN relaxation of the perfect supercell, and band edges in the primitive cell, in our DFT code (144 atoms): 17 s on 32 vCPUs (AMD EPYC)."]}